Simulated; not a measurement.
{"formula": "CdInPS", "space_group": "R3m", "property": "point defect", "of": {"defect": "N on S's site"}, "method": {"name": "r²SCAN+rVV10 supercell at one k-point, searched from several starting structures in PBEsol, corrected for its size, and set against HSE06's band edges", "program": "VASP 6.6.1, with our DFT code for the band edges and the permittivity, and pydefect 0.10.1 for the correction", "known_error": "Twenty-four acceptors' levels were 0.26 eV from measured ones on average, and mostly too deep; formation energies were 0.5 eV off for Schottky and Frenkel pairs, nearly all in halides, and a like calculation of neutral oxygen vacancies was 0.8 eV off."}, "notes": ["Charges from +3 to −1 were calculated, in a supercell of 48 atoms whose images lie 11.0 Å apart. There, at one mean-value k-point, away from Γ, VASP relaxed 16 defect structures with PBEsol, and then, with r²SCAN+rVV10, the best at each charge that the defect held. A relaxation stops, often at its first step in the second functional, once it is predicted to gain under 4 meV more in the first or 8 meV in the second, and that gain is counted. One that runs out of steps may have up to 50 meV left. The size correction (after Kumagai and Oba) uses a static permittivity of 10.6 to 10.8 by axis.", "N₂ is taken as no richer than at 1000 K and 1 bar, and all else is at 0 K.", "Only the nearest neighbours are listed, so longer bonds may be left out.", "The remaining notes are on the crystal's structure and ground state.", "The gap in r²SCAN+rVV10 is typically 20 to 30% too narrow, by our tests."], "caution": "Some of these results are doubtful; see the notes after them.", "values": {"host_band_gap_eV": 1.58, "stable_charges": [0, -1], "transition_levels": [{"charges": "0/-1", "above_valence_band_eV": 0.06, "below_conduction_band_eV": 1.52, "kind": "shallow acceptor"}], "formation_energy_with_fermi_level_at_valence_band_top_eV": {"+1": 3.85, "0": 3.05, "-1": 3.11}, "formation_energy_with_fermi_level_in_mid_gap_eV": 2.32, "growth_for_these_energies": {"favours_the_defect": "most", "chemical_potentials_from_elements_at_0_K_eV": {"N": -1.03, "S": -1.57}, "in_equilibrium_with": ["the phases into which the crystal would decompose, in its place", "elemental Cd", "N₂ gas at 1000 K and 1 bar", "solid CdS from the Materials Project"]}}, "structure": {"cell": {"a": 4.148, "c": 20.371}, "sites": [["Cd", "3a", 0, 0, 0], ["In", "3a", 0, 0, 0.4966], ["P", "3a", 0, 0, 0.1242], ["S", "3a", 0, 0, 0.6208]], "relaxed_in": "r²SCAN+rVV10", "starting_structure": "a calculated one, made by putting other elements into a structure from the Materials Project or the Crystallography Open Database and relaxing it with the learned potential PET-OMat"}, "ground_state": {"method": "r²SCAN+rVV10", "program": "our DFT code", "energy_above_hull_meV_per_atom": 12, "magnetic_order": "none"}, "notes_on_the_results": {"notes": ["Aligned by the mean electrostatic potential, HSE06's valence-band top lies 0.25 eV below r²SCAN+rVV10's, and its conduction-band bottom 0.18 eV above r²SCAN+rVV10's, whose gap is 1.14 eV with the supercell's settings. Unless it is said below, a deep level stays put while those edges move, so its depth changes by that edge's shift.", "The level (0/−1) is shallow: no deeper state of its hole was found by a search that began in PBEsol, and a hydrogen-like model with a calculated band mass of 0.47 free-electron masses binds it by roughly 0.056 eV. No positive state was found to be stable in the gap (though the crossing (+1/−1) lies only 0.37 eV inside the valence band).", "At a charge of −1, it has 1 In at 2.14 Å and 3 Cd at 2.21 Å, where S had 1 In at 2.53 Å and 3 Cd at 2.57 Å.", "At a charge of +1 it or the atoms near it can rearrange, but the best such structure that was found misses being stable by 0.79 eV where it comes nearest: it has 1 S at 1.78 Å, 1 In at 2.23 Å and 2 Cd at 2.30 Å, where S had 1 In at 2.53 Å and 3 Cd at 2.57 Å (of which 1 Cd is now 4.30 Å away), and lies 1.2 Å off the site, and one S atom has moved 1.3 Å towards the defect's site.", "These energies put the crystal 12 meV per atom above its competing phases of other formulas, which is within the functional's error, so it is taken as level with them, which narrows the chemical potentials' range or fixes them.", "With the Fermi level at the valence-band top, the formation energy is 5.16 eV at a charge of +3 and 3.91 eV at +2. By these runs those charges are never stable, and in a larger cell the defect may not keep them."]}, "run_times": {"this_property": ["Our DFT code, r²SCAN single point, 2 runs (4 atoms): 5 s (108 k-points) and 9 s (392 k-points) on 4 vCPUs (AMD EPYC).", "Our DFT code, r²SCAN single point with band energies, 2 runs (4 atoms, 108 k-points): 5 s (bands at 3 k-points) and 8 s (bands at 68 k-points) on 4 vCPUs (AMD EPYC).", "Our DFT code, HSE06 single point (4 atoms, 196 k-points): 12 s on 16 vCPUs (AMD EPYC).", "Our DFT code, r²SCAN single point with band energies (4 atoms, 196 k-points, bands at 4 k-points): 5 s on 4 vCPUs (AMD EPYC 9R45).", "Our DFT code, r²SCAN DFPT Γ-point phonons, permittivity and Born charges with their ground state (4 atoms, 256 k-points, 864-point k-mesh for the density and further k-points of its own for the field's response): 62 s on 4 vCPUs (Intel Xeon 6975P-C).", "pydefect, finite-size charge corrections, 17 runs: 2 to 3 s each on 4 vCPUs (AMD EPYC), summing to 41 s.", "Its runs, timed or not, include those on the perfect crystal, and any on an element, but not those behind its hull of competing phases."]}}